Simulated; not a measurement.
{"material": "amorphous SiO₂/largely crystalline HfO₂ with an oxide layer of 75% Li and 25% Pb", "family": "dipole layers between amorphous silica and largely crystalline hafnia", "design": {"dopant": "Li", "codopant": "Pb", "share": 25}, "added_cations_1e14_per_cm2": {"Li": 5.44, "Pb": 1.81}, "method": "Learned potentials made this structure. NEP89 quenched the two films, and PET-MAD relaxed them, and then, with every mass set to 25 u, melted the middle of the stack at 5000 K, held it at 3200 K for 4.5 ps, cooled it to 1400 K in 9 ps and then to 100 K, and relaxed it. r²SCAN at 500 eV (PAW, Γ point, dipole correction) then relaxed it for up to 12 steps, towards 0.12 eV/Å. Atoms tagged 0 stayed where the potentials put them, and those tagged 2 moved as one body. The undoped stacks' and crystalline oxides' values were calculated beforehand in the DFT code, with the same PAW files. A threshold shift is the vacuum step of a blank, which is the same stack with a layer of HfO₂, less this stack's.", "check_against_measurements": "This method missed its check: for six elements, differences between mean shifts were 0.32 V off, where 0.25 was allowed and predicting no change gives 0.44. That supports a large change's direction, and not its size. The other quantities are unchecked. No measured shift was compared for Li. No measured shift was compared for Pb.", "limits": "There is no silicon channel, gate metal or fixed charge, and the layer was put at the interface by hand. The potentials have no explicit long-range electrostatics. PET-MAD's energies favour large dipoles more than r²SCAN's do, so it probably exaggerates differences between layers. The slab's free faces can set its gap. The melt's height is fixed by an assumed volume for each oxide, which the added thickness mostly repeats.", "note": "This is one small glass. Its step scatters from glass to glass by 0.6 to 1.2 V, depending on the layer, so only the mean of many is a prediction. A state's shares are as the DFT code divides it among the atoms, and another division would give other shares.", "zero_of_the_shifts": "The blank only adds HfO₂ to HfO₂, which should shift nothing, yet its vacuum step lies 0.26 ± 0.05 V from that of the stack with no layer, for an unknown cause. So the zero of these shifts is unsure by about that much, and those from the blank were mostly more negative than the measured ones.", "threshold_shift_of_all_cells_V": {"mean": -0.996, "standard_error": 0.079, "cells": 126, "mean_from_the_stack_with_no_layer": -0.726}, "r2SCAN": {"vacuum_step_hafnia_less_silica_eV": -0.821, "slab_gap_eV": 3.689, "highest_filled_state_shares": {"O": 0.77, "Si": 0.03, "Hf": 0.0, "Li": 0.02, "Pb": 0.18}, "lowest_empty_state_shares": {"O": 0.38, "Si": 0.01, "Hf": 0.19, "Li": 0.05, "Pb": 0.38}, "threshold_shift_V": -0.738, "largest_force_left_eV_per_angstrom": 0.091, "dopants": {"Li": {"effective_coordination_number": 2.91, "oxygen_bond_angstrom": 1.941, "share_of_its_oxygens_on_Si": 0.75, "share_of_its_oxygens_on_Hf": 0.62}, "Pb": {"effective_coordination_number": 3.43, "oxygen_bond_angstrom": 2.376, "share_of_its_oxygens_on_Si": 0.62, "share_of_its_oxygens_on_Hf": 0.5}}, "Si_O_Si_bridges": 36, "oxygens_on_one_Si": 24, "O_O_bonds": 0}, "structure_from_the_learned_potentials": {"cell_angstrom": [10.5, 10.5, 28.0], "elements": "O O Si O O O O Si Si O O Si O O O Si O O Si Si Si O O Si O O O Si O O Si Si O O O O O Si Si O O O Si Si O O Si O O Si O O O O O O O O O Si O Si Si O O O O Si Si O O Si O Hf O Hf O Hf Hf O O Hf Hf O O O O Hf O O O O O O O Hf O Hf O Hf O Hf O O Hf O O Hf O O O Hf O Hf O O O O O Hf O O O Hf O O O O Hf Hf O Hf Hf Hf O O O Hf O O O O O Hf Li Li Pb O O O O Li Li O Pb Li Li", "tags": "0111010001010011100100100000110011000100101011101110101000011010111101111122111211212222112221121111121221112222222211111211121212211212222112221111111111111", "positions_angstrom": [[2.293, 9.936, 7.205], [7.56, 0.435, 10.248], [5.997, 6.096, 12.476], [2.612, 5.259, 10.85], [10.026, 10.475, 7.411], [0.031, 5.464, 11.964], [7.614, 9.796, 6.102], [3.198, 8.731, 6.611], [0.568, 2.601, 8.678], [3.287, 1.692, 12.398], [9.346, 1.275, 5.314], [3.254, 1.435, 14.012], [1.461, 1.271, 8.686], [9.196, 4.045, 5.445], [5.923, 2.187, 12.148], [6.895, 6.736, 9.54], [9.813, 6.422, 14.873], [6.15, 9.936, 8.257], [1.002, 10.329, 8.105], [6.462, 3.324, 13.234], [3.392, 6.002, 7.487], [3.493, 7.612, 7.764], [10.476, 3.91, 14.369], [0.441, 7.893, 5.811], [5.853, 1.203, 6.296], [0.282, 7.858, 7.452], [1.754, 5.787, 7.554], [6.083, 5.442, 6.753], [8.065, 7.713, 9.548], [4.86, 0.548, 10.48], [0.398, 6.431, 8.263], [9.341, 2.633, 6.234], [8.01, 3.597, 12.93], [3.998, 3.058, 10.38], [2.081, 8.043, 5.539], [0.166, 2.857, 7.136], [4.703, 9.292, 6.129], [3.032, 4.166, 9.743], [6.062, 10.117, 6.641], [10.09, 9.16, 5.23], [5.517, 4.595, 12.875], [6.029, 2.026, 8.756], [3.097, 6.866, 13.281], [9.2, 10.286, 6.005], [0.566, 9.625, 9.52], [1.594, 3.711, 9.203], [3.846, 10.374, 18.049], [9.614, 5.577, 7.667], [2.819, 9.605, 19.221], [4.518, 1.889, 11.362], [9.935, 2.366, 9.774], [6.267, 6.156, 8.196], [4.672, 6.992, 12.796], [4.55, 5.86, 6.286], [2.811, 2.688, 14.898], [10.116, 6.56, 5.299], [7.469, 5.895, 5.98], [5.995, 3.833, 6.757], [8.076, 2.392, 7.214], [6.169, 0.52, 9.493], [2.26, 0.202, 14.406], [9.087, 5.544, 6.09], [9.046, 10.493, 14.234], [3.85, 4.76, 8.457], [7.484, 0.448, 14.177], [7.453, 6.336, 13.087], [6.111, 6.179, 10.79], [1.277, 6.137, 11.214], [6.465, 2.39, 7.239], [9.783, 0.695, 15.517], [0.589, 6.64, 9.814], [9.568, 7.803, 15.618], [9.765, 2.013, 18.841], [9.374, 0.508, 17.56], [4.633, 0.561, 20.761], [8.125, 1.823, 22.34], [9.565, 0.284, 12.745], [1.325, 5.39, 18.365], [1.441, 2.136, 18.704], [6.371, 2.974, 22.769], [2.677, 5.444, 13.886], [8.583, 6.469, 18.645], [9.871, 4.409, 21.238], [2.961, 9.414, 16.93], [4.632, 5.811, 20.756], [9.878, 0.532, 22.714], [1.121, 0.566, 20.756], [4.627, 7.07, 22.337], [5.069, 6.771, 17.234], [9.111, 8.875, 14.488], [9.88, 8.224, 22.767], [8.128, 8.539, 20.954], [4.63, 8.538, 20.948], [0.374, 8.526, 16.284], [9.911, 9.573, 18.962], [4.626, 1.823, 22.34], [7.701, 2.118, 17.113], [4.512, 7.32, 19.032], [5.131, 9.264, 18.491], [1.646, 4.332, 15.219], [6.233, 2.923, 14.794], [1.122, 1.824, 22.339], [3.336, 1.416, 18.498], [1.122, 3.29, 20.947], [1.124, 7.074, 22.334], [4.853, 0.495, 16.807], [1.99, 7.294, 12.108], [1.17, 8.755, 18.165], [6.381, 0.533, 22.712], [4.625, 3.285, 20.945], [2.874, 5.781, 22.699], [9.878, 9.661, 21.24], [8.12, 5.816, 20.757], [2.873, 4.404, 21.235], [8.122, 3.29, 20.949], [1.116, 5.814, 20.754], [1.148, 3.407, 17.235], [9.784, 4.648, 19.127], [5.73, 8.719, 15.361], [9.24, 5.151, 13.404], [2.588, 7.059, 18.759], [2.875, 8.221, 22.765], [2.735, 4.1, 19.176], [6.452, 1.118, 15.733], [7.57, 10.165, 16.976], [6.376, 5.781, 22.713], [7.915, 5.014, 17.432], [6.375, 8.223, 22.77], [6.571, 8.467, 17.099], [6.38, 9.656, 21.243], [8.133, 0.566, 20.758], [3.95, 9.504, 15.203], [8.18, 3.342, 18.578], [6.374, 4.408, 21.24], [8.413, 7.576, 16.793], [9.872, 2.975, 22.767], [2.875, 0.532, 22.707], [8.126, 7.071, 22.341], [2.874, 2.973, 22.765], [1.757, 5.8, 16.542], [10.5, 7.042, 18.504], [1.127, 8.541, 20.943], [9.871, 5.782, 22.709], [2.878, 9.657, 21.24], [7.672, 0.749, 12.147], [8.223, 2.077, 9.586], [5.688, 4.66, 16.83], [2.898, 8.073, 14.34], [6.813, 7.391, 18.94], [6.301, 3.859, 19.147], [0.967, 0.521, 17.562], [1.133, 1.131, 15.705], [4.494, 2.782, 19.148], [4.71, 0.732, 14.32], [0.675, 0.74, 11.224], [1.242, 9.022, 14.534], [9.133, 9.246, 9.501]]}, "structure_after_r2SCAN": {"cell_angstrom": [10.5, 10.5, 28.0], "elements": "O O Si O O O O Si Si O O Si O O O Si O O Si Si Si O O Si O O O Si O O Si Si O O O O O Si Si O O O Si Si O O Si O O Si O O O O O O O O O Si O Si Si O O O O Si Si O O Si O Hf O Hf O Hf Hf O O Hf Hf O O O O Hf O O O O O O O Hf O Hf O Hf O Hf O O Hf O O Hf O O O Hf O Hf O O O O O Hf O O O Hf O O O O Hf Hf O Hf Hf Hf O O O Hf O O O O O Hf Li Li Pb O O O O Li Li O Pb Li Li", "tags": "0111010001010011100100100000110011000100101011101110101000011010111101111122111211212222112221121111121221112222222211111211121212211212222112221111111111111", "positions_angstrom": [[2.293, 9.936, 7.205], [7.556, 0.432, 10.235], [5.967, 6.053, 12.45], [2.614, 5.239, 10.839], [10.026, 10.475, 7.411], [0.032, 5.397, 11.94], [7.614, 9.796, 6.102], [3.198, 8.731, 6.611], [0.568, 2.601, 8.678], [3.242, 1.666, 12.334], [9.346, 1.275, 5.314], [3.203, 1.372, 13.94], [1.461, 1.271, 8.686], [9.196, 4.045, 5.445], [5.887, 2.125, 12.096], [6.889, 6.783, 9.521], [9.779, 6.38, 14.784], [6.15, 9.936, 8.257], [1.002, 10.329, 8.105], [6.433, 3.28, 13.153], [3.392, 6.002, 7.487], [3.493, 7.612, 7.764], [10.392, 3.833, 14.357], [0.441, 7.893, 5.811], [5.853, 1.203, 6.296], [0.282, 7.858, 7.452], [1.754, 5.787, 7.554], [6.083, 5.442, 6.753], [8.046, 7.772, 9.495], [4.831, 0.51, 10.43], [0.398, 6.431, 8.263], [9.341, 2.633, 6.234], [7.978, 3.534, 12.816], [3.984, 3.023, 10.332], [2.081, 8.043, 5.539], [0.166, 2.857, 7.136], [4.703, 9.292, 6.129], [3.028, 4.152, 9.728], [6.062, 10.117, 6.641], [10.09, 9.16, 5.23], [5.482, 4.534, 12.756], [6.029, 2.026, 8.756], [3.061, 6.79, 13.278], [9.2, 10.286, 6.005], [0.562, 9.624, 9.517], [1.589, 3.714, 9.188], [3.798, 10.335, 17.956], [9.614, 5.577, 7.667], [2.798, 9.509, 19.129], [4.484, 1.849, 11.31], [9.928, 2.364, 9.763], [6.267, 6.156, 8.196], [4.636, 6.928, 12.797], [4.55, 5.86, 6.286], [2.741, 2.599, 14.852], [10.116, 6.56, 5.299], [7.469, 5.895, 5.98], [5.995, 3.833, 6.757], [8.076, 2.392, 7.214], [6.165, 0.519, 9.481], [2.21, 0.124, 14.289], [9.087, 5.544, 6.09], [9.006, 10.439, 14.154], [3.85, 4.76, 8.457], [7.444, 0.402, 14.103], [7.408, 6.249, 13.113], [6.127, 6.235, 10.785], [1.267, 6.1, 11.202], [6.465, 2.39, 7.239], [9.741, 0.634, 15.437], [0.581, 6.628, 9.815], [9.522, 7.754, 15.534], [9.708, 1.966, 18.755], [9.319, 0.458, 17.482], [4.575, 0.516, 20.667], [8.067, 1.778, 22.246], [9.52, 0.236, 12.664], [1.253, 5.335, 18.284], [1.373, 2.075, 18.638], [6.313, 2.929, 22.675], [2.637, 5.355, 13.844], [8.521, 6.428, 18.56], [9.813, 4.364, 21.144], [2.912, 9.377, 16.843], [4.574, 5.766, 20.662], [9.82, 0.488, 22.62], [1.063, 0.522, 20.663], [4.569, 7.026, 22.244], [5.016, 6.737, 17.172], [9.064, 8.824, 14.406], [9.822, 8.179, 22.673], [8.07, 8.494, 20.86], [4.571, 8.493, 20.855], [0.324, 8.476, 16.209], [9.841, 9.523, 18.881], [4.567, 1.778, 22.246], [7.649, 2.07, 17.027], [4.42, 7.327, 18.943], [5.098, 9.249, 18.398], [1.579, 4.25, 15.182], [6.209, 2.897, 14.717], [1.064, 1.779, 22.245], [3.268, 1.352, 18.436], [1.064, 3.246, 20.854], [1.066, 7.029, 22.24], [4.789, 0.475, 16.714], [1.969, 7.254, 12.106], [1.111, 8.696, 18.088], [6.323, 0.488, 22.618], [4.566, 3.24, 20.852], [2.816, 5.736, 22.606], [9.819, 9.616, 21.147], [8.062, 5.772, 20.663], [2.815, 4.359, 21.141], [8.064, 3.245, 20.856], [1.058, 5.769, 20.66], [1.09, 3.342, 17.158], [9.723, 4.606, 19.03], [5.689, 8.692, 15.285], [9.216, 5.078, 13.356], [2.516, 6.993, 18.662], [2.817, 8.176, 22.672], [2.677, 4.05, 19.086], [6.408, 1.073, 15.651], [7.514, 10.126, 16.89], [6.317, 5.737, 22.619], [7.842, 4.974, 17.346], [6.317, 8.178, 22.677], [6.531, 8.418, 17.018], [6.322, 9.612, 21.149], [8.075, 0.521, 20.665], [3.908, 9.455, 15.126], [8.124, 3.295, 18.481], [6.315, 4.363, 21.146], [8.365, 7.526, 16.702], [9.814, 2.93, 22.673], [2.817, 0.487, 22.614], [8.068, 7.026, 22.248], [2.816, 2.928, 22.671], [1.655, 5.754, 16.46], [10.434, 7.002, 18.425], [1.069, 8.496, 20.85], [9.813, 5.738, 22.616], [2.82, 9.612, 21.146], [7.64, 0.7, 12.117], [8.196, 2.126, 9.682], [5.614, 4.62, 16.756], [2.863, 7.978, 14.352], [6.764, 7.373, 18.857], [6.241, 3.802, 19.048], [0.909, 0.458, 17.493], [1.089, 1.041, 15.626], [4.413, 2.768, 19.046], [4.665, 0.686, 14.235], [0.678, 0.734, 11.213], [1.205, 8.945, 14.46], [9.08, 9.323, 9.572]]}, "run_times": ["melt and quench of 2 cells with the learned potential PET-MAD, 64 runs (157 atoms): 3,296 to 5,521 s each on 4 vCPUs (AMD EPYC, Intel Xeon).", "r²SCAN relaxation, 126 runs (157 atoms): 100 to 691 s each on 16 vCPUs (AMD EPYC, Intel Xeon).", "HSE06 single point, 4 runs (157 atoms): 333 to 671 s each on 16 vCPUs (AMD EPYC, Intel Xeon)."]}